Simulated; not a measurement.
{"formula": "InTeBr", "space_group": "P2_1/c", "property": "effective masses", "method": {"name": "r²SCAN+rVV10 without spin–orbit coupling or phonons, as the bare bands' conductivity masses, averaged over each edge's carriers at 300 K", "program": "The DFT code and BoltzTraP2 26.3.1", "known_error": "In our tests against HSE06 with spin–orbit coupling, r²SCAN's mean masses were 8% off for the electrons of 12 semiconductors and 13% off for the holes of nine, which were mostly too light."}, "notes": ["The layers lie in the bc plane.", "A carrier's mass is the harmonic mean over directions.", "The distance to the next band is the least at one k-point, among the states within 0.1 eV of the edge.", "Spin–orbit coupling on its heavy atoms can change the masses markedly.", "Coordinates of k are in the reciprocal axes of the conventional cell.", "The remaining notes are on the crystal's structure and ground state.", "The gap in r²SCAN+rVV10 is typically 20 to 30% too narrow, by our tests.", "With spin–orbit coupling a gap in r²SCAN+rVV10 is usually too narrow, so it needn't be nearer the real one than the gap without."], "structure": {"cell": {"a": 7.361, "b": 7.608, "c": 8.395, "beta": 117.54}, "sites": [["In", "4e", 0.0223, 0.2001, 0.382], ["Te", "4e", 0.2208, 0.6294, 0.9419], ["Br", "4e", 0.3168, 0.0994, 0.0828]], "relaxed_in": "r²SCAN+rVV10", "starting_structure": "a measured one from the Crystallography Open Database"}, "values": {"electron_mass_mₑ": 0.63, "electron_masses_by_direction_mₑ": {"at 3° from [101]": 0.45, "along b": 0.48, "at 6° from [10−1]": 2.1}, "electron_mass_within_layers_mₑ": 0.65, "electron_density_of_states_mass_mₑ": 1.3, "effective_density_of_conduction_states_at_300_K_per_cm3": 3.9e+19, "conduction_bottom_at": "near k = (0, 0.04, 0)", "distance_to_the_next_conduction_band_eV": 0.0, "hole_mass_mₑ": 0.79, "hole_masses_by_direction_mₑ": {"at 14° from a": 0.36, "at 14° from the normal to the ab plane": 1.9, "along b": 2.1}, "hole_mass_within_layers_mₑ": 1.0, "hole_density_of_states_mass_mₑ": 1.0, "effective_density_of_valence_states_at_300_K_per_cm3": 2.6e+19, "valence_top_at": "near k = (0, 0.04, 0)", "distance_to_the_next_valence_band_eV": 0.24}, "ground_state": {"method": "r²SCAN+rVV10", "program": "dft", "energy_above_hull_meV_per_atom": 0, "magnetic_order": "none"}, "run_times": {"this_property": ["r²SCAN+rVV10 single point with band energies, 6 runs (12 atoms, 3×3×3 k-mesh): from 9 s (bands at 42 k-points) to 26 s (bands at 320 k-points) on 16 vCPUs (AMD EPYC), summing to 1.9 min.", "BoltzTraP2, band interpolation and Boltzmann transport (12 atoms, 7 bands, 764 irreducible k-points): 21 s on 4 vCPUs (AMD EPYC).", "Together these used 31 vCPU-minutes."]}}